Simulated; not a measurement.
{"formula": "Cs2TeCl6", "space_group": "Fm-3m", "property": "surface energy and band edges", "of": {"face": "(3 3 1)", "termination": "2 Cl (out of CsCl3), with CsCl (out of CsCl3) at 1.17 Å and Te at 1.76 Å beneath it as cut"}, "method": {"name": "r²SCAN+rVV10 on a slab, with HSE06 for the band edges that are marked so", "program": "dft", "known_error": "In our tests on ten faces, ionisation energies were on average 0.4 eV off in HSE06 and 0.8 in r²SCAN, and up to 1.1 and 1.7 too low (MgO), and seven faces' affinities 0.3 and 0.4 eV off on average, and up to 0.9 and 1.2; the surface energy is untested."}, "notes": ["The band edges are the crystal's own, and leave out the face's states in the gap.", "The cut isn't flat, but goes round some atoms.", "The cut breaks 15.4 Cs–Cl (3.67 Å) bonds per nm², for the two new faces together.", "The slab is bare and stoichiometric. A learned potential (PET-OMat) chose its cut and starting positions, from which r²SCAN+rVV10 relaxed it, with its middle held. A reconstruction may have been missed.", "The remaining notes are on the crystal's structure and ground state.", "The gap of a halide in r²SCAN+rVV10 is typically 25 to 35% too narrow, by our tests.", "With spin–orbit coupling a gap in r²SCAN+rVV10 is usually too narrow, so it needn't be nearer the real one than the gap without."], "values": {"surface_energy_J_per_m2": 0.19, "ionisation_energy_eV": 6.54, "electron_affinity_eV": 3.78, "ionisation_energy_hse06_eV": 6.86, "electron_affinity_hse06_eV": 3.57, "gap_at_face_eV": 2.65, "filled_surface_states_above_valence_top_eV": 0.11, "tensile_surface_stress_averaged_over_directions_N_per_m": 0.0, "outer_atoms_move_out_from_slab_middle_A": {"Cl": -0.01}}, "structure": {"cell": {"a": 10.37}, "sites": [["Cs", "8c", 0.25, 0.25, 0.25], ["Te", "4a", 0, 0, 0], ["Cl", "24e", 0.2462, 0, 0]], "relaxed_in": "r²SCAN+rVV10", "starting_structure": "a measured one from the Crystallography Open Database", "slab": {"atoms": 72, "thickness_A": 19.0, "surface_cell": {"a": 7.33, "b": 16.4, "gamma": 77.1}}}, "ground_state": {"method": "r²SCAN+rVV10", "program": "dft", "energy_above_hull_meV_per_atom": 0, "magnetic_order": "none"}, "notes_on_the_results": {"notes": ["The values leave out spin–orbit coupling, which takes the crystal's gap from 2.76 to 2.64 eV, and can move both band edges."]}, "run_times": {"this_property": ["The learned potential PET-OMat, first guess at the structure, which DFT may not use (9 atoms): 12 s on 4 vCPUs (AMD EPYC).", "The learned potential PET-OMat, screening and relaxations of candidate slabs, 3 runs (at most 128 atoms): from 62 s (1 face) to 4.0 min (7 faces) on 16 vCPUs (AMD EPYC), summing to 6.3 min.", "r²SCAN+rVV10 relaxation in a fixed cell, 6 runs (cell with vacuum): from 12 s (36 atoms, 9 k-points, 2 steps) to 38 s (72 atoms, 3 k-points, 4 steps) on 16 vCPUs (AMD EPYC), summing to 2.5 min.", "r²SCAN+rVV10 single point, 6 runs: from 8 s (9 atoms, 45 k-points) to 34 s (27 atoms, 6 k-points, cell with vacuum) on 4 vCPUs (AMD EPYC), summing to 1.9 min.", "r²SCAN+rVV10 single point, 6 runs: from 8 s (9 atoms, 99 k-points) to 43 s (72 atoms, 9 k-points, cell with vacuum) on 16 vCPUs (AMD EPYC), summing to 2.0 min.", "r²SCAN+rVV10 single point with band energies, 3 runs (cell with vacuum): from 16 s (36 atoms, 9 k-points, bands at 7 k-points) to 71 s (72 atoms, 9 k-points, bands at 15 k-points) on 16 vCPUs (AMD EPYC), summing to 1.9 min.", "r²SCAN+rVV10 single point with band energies, 2 runs (9 atoms, bands at 1 k-point): 6 s (3×3×3 k-mesh) and 7 s (4×4×4 k-mesh) on 4 vCPUs (AMD EPYC).", "HSE06 single point (9 atoms, 4×4×4 k-mesh): 9 s on 16 vCPUs (AMD EPYC).", "HSE06 single point, 3 runs (cell with vacuum): from 23 s (27 atoms, 4 k-points) to 64 s (45 atoms, 2 k-points) on 16 vCPUs (AMD EPYC), summing to 2.2 min.", "Together these used 4.2 vCPU-hours.", "These runs were for 3 cuts of its faces together."]}}